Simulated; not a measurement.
{"formula": "SmCoGe", "space_group": "Pnma", "property": "vacancy", "of": {"defect": "Sm vacancy", "charge": 0}, "method": {"name": "r²SCAN supercell, relaxed in a fixed cell", "program": "our DFT code", "known_error": "In 25 pure metals the vacancy's energy was 0.3 eV from the measured one on average and up to 1.1 eV off; no alloy or metallic compound was checked, and of magnetic compounds only two oxides, whose O vacancies were 0.3 and 0.9 eV too high."}, "notes": ["It is in an antiferromagnetic supercell of 48 atoms that repeats every 10.1 Å.", "The 4f electrons of Sm are held in the core, so their moments are left out, and their number can't change beside a vacancy.", "In the compound the chemical potential of Sm is at most its element's, and wherever it is lower, the vacancy costs less by as much.", "The remaining notes are on the crystal's structure and ground state.", "A real form can lie above another if it is made at high pressure or temperature. DFT can also misrank two forms, as r²SCAN puts rutile above anatase, and hcp Co above bcc.", "Sm is calculated as trivalent, with its 4f electrons held in the core, so their moment and levels are left out. Its PAW file is pslibrary's, regenerated with an added f projector that was set by agreement with VASP.", "r²SCAN puts the magnetic metals Cr, Fe and Co too low in energy beside many of their compounds, so one that has been made can seem unstable, most of all where that element is among its competing phases.", "A non-collinear magnetic order, of which none was calculated, may be lower.", "r²SCAN can give a metal moments that are too large, or that the real one lacks, and can choose the wrong order."], "caution": "The crystal's structure or ground state is in some doubt; see the notes after the results.", "values": {"formation_energy_with_its_atom_put_in_its_element_eV": 3.07, "the_same_with_no_atom_moved_eV": 3.44, "element_as": "rhombohedral Sm (space group R-3m)", "change_of_net_moment_without_4f_moments_muB": 0.5}, "structure": {"cell": {"a": 7.238, "b": 4.389, "c": 6.997}, "sites": [["Sm", "4c", 0.026, 0.25, 0.1948], ["Co", "4c", 0.3491, 0.25, 0.929], ["Ge", "4c", 0.1955, 0.25, 0.6053]], "relaxed_in": "r²SCAN", "starting_structure": "a calculated one from the Materials Project"}, "ground_state": {"method": "r²SCAN", "program": "our DFT code", "energy_above_hull_meV_per_atom": 59, "magnetic_order_without_4f_moments": "antiferromagnetic"}, "notes_on_the_results": {"notes": ["Relaxing moves the nearest atoms: 4 Co by up to 0.25 Å inwards; 6 Ge by between 0.04 Å inwards and 0.08 Å outwards.", "A learned potential (PET-OMat) gave DFT its first guess, and found no other low minimum by pushing the atoms around this vacancy.", "The remaining notes are on the crystal's structure and ground state.", "Another structure of this formula, one built by analogy with a form of CeCoGe, in space group P4/nmm, lies 47 meV per atom below the crystal."]}, "run_times": {"this_property": ["The learned potential PET-OMat, relaxations of a supercell with a vacancy (47 atoms, 1 defect position): 30 s on 16 vCPUs (AMD EPYC).", "Our DFT code, r²SCAN relaxation in a fixed cell, 2 runs (16 k-points, spin-polarised): 72 s (48 atoms, 4 steps) and 2.0 min (47 atoms, 6 steps) on 16 vCPUs (AMD EPYC).", "Our DFT code, r²SCAN single point, 3 runs (spin-polarised): from 58 s (12 atoms, 864 k-points) to 12 min (47 atoms, 6×6×6 k-mesh) on 16 vCPUs (AMD EPYC), summing to 14 min.", "Our DFT code, r²SCAN single point (12 atoms, 64 k-points, spin-polarised): 30 s on 4 vCPUs (AMD EPYC).", "Together these used 4.7 vCPU-hours.", "Its runs, timed or not, include those on the perfect crystal, but not any shared ones behind its element's energy."]}}